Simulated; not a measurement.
{"formula": "CsGeCl3", "space_group": "R3m", "property": "relaxed structure and ground state", "method": {"name": "r²SCAN+D3", "program": "dft", "in_general": "The crystal is relaxed with density functional theory in a plane-wave PAW code, using r²SCAN+D3, with spin. That is r²SCAN, a meta-GGA functional, with the D3(BJ) correction for dispersion forces. DFT starts from a learned potential's guess (PET-MAD or PET-OMat) where that lies near the starting structure, and from the starting structure too where the guess goes far. A few collinear magnetic orders are tried wherever a moment survives, and the relaxation keeps the starting symmetry unless such an order lowers it. All this is at 0 K, for perfectly ordered crystals, without zero-point energy, spin–orbit coupling or a Hubbard U. D3 adds an attraction between pairs of atoms, whose strength goes by their elements and their numbers of neighbours. It is used with Becke–Johnson damping and without its three-body term. D4 has one, but its pair terms differ too, since they depend on charges and have other fitted numbers. In the binding between layers, chains or molecules, that difference outweighed the triples in about half of 38 crystals that we compared. For some elements the pairs' strength can change abruptly with the number of neighbours, which put steps of up to 75 meV per atom in the energies of their measured crystals as we scaled the cells. Such steps turned up with Cr, Mn, Fe, Co, Ni, Ge, Mo, Tc, Ru, Pd, In, Sn, W, Re, Tl and Pb, though seldom with some of them."}, "notes": ["The dispersion term of r²SCAN+D3 can change abruptly with an atom's number of neighbours. As we scaled measured crystals' cells, this put steps of up to 5 meV per atom in the energies of some with Ge. We didn't check this crystal or its elements' references for such a step. One could make its cell and energy wrong."], "structure": {"cell": {"a": 7.613, "c": 9.364}, "sites": [["Cs", "3a", 0, 0, 0], ["Ge", "3a", 0, 0, 0.4854], ["Cl", "9b", 0.1525, 0.8475, 0.3499]], "relaxed_in": "r²SCAN+D3", "starting_structure": "a calculated one from the Materials Project", "before_relaxation": {"space_group": "R3m", "cell": {"a": 7.694, "c": 9.535}, "sites": [["Cs", "3a", 0, 0, 0], ["Ge", "3a", 0, 0, 0.4829], ["Cl", "9b", 0.1506, 0.8494, 0.351]]}}, "values": {"volume_Å3_per_atom": 31.33, "density_g_per_cm3": 3.31, "formation_energy_eV_per_atom": -1.586, "band_gap_eV": 2.15, "least_direct_gap_eV": 2.15, "magnetic_order": "none"}, "notes_on_the_results": {"notes": ["Relaxed CsGeCl₃: space group R3m, 5 atoms in the primitive cell, 31.33 Å³ per atom, 3.31 g/cm³", "Neighbours: Cs has 12 Cl (9 at 3.81 and 3 at 3.84 Å) [CsCl₁₂ cuboctahedron]. Ge has 6 Cl (3 at 2.38 and 3 at 3.02 Å) [GeCl₃ trigonal pyramid]. Cl has 2 Ge at 2.38 and 3.02 Å (174° apart) and 4 Cs (3 at 3.81 and 1 at 3.84 Å).", "Formation energy: −1.586 eV per atom, from bcc Cs (space group Im-3m), Ge (space group Fd-3m) and Cl₂ molecules.", "Magnetism: no moments survive from a start with parallel spins.", "Band gap (r²SCAN+D3): 2.15 eV, direct, at the zone-boundary point k = (0, 0, 1.5). Here k is in the reciprocal axes of the conventional cell."]}, "run_times": {"this_calculation": ["r²SCAN+D3 single point, 2 runs (5 atoms): 5 s (256 k-points) and 6 s (54 k-points, spin-polarised) on 4 vCPUs (AMD EPYC).", "r²SCAN+D3 relaxation (5 atoms, 54 k-points, 5 steps): 25 s on 4 vCPUs (Intel Xeon).", "r²SCAN+D3 single point with band energies, 2 runs (5 atoms, 54 k-points): 4 s (bands at 17 k-points) and 6 s (bands at 69 k-points) on 4 vCPUs (AMD EPYC).", "s-dftd3, D3 dispersion energies at several volumes (5 atoms): 1 s on 4 vCPUs (Intel Xeon).", "Together these used 3.1 vCPU-minutes."]}}